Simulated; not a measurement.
{"material": "amorphous B₄₂Zn₄₀Si₁₈ oxide", "nominal_atomic_percent": {"B": 17.57, "O": 58.16, "Si": 7.53, "Zn": 16.74}, "how_its_cells_were_made": "The learned potential PET-MAD-S 1.6 cooled 6 melts of about 102 atoms (starting temperature 2700 to 3400 K) at 74 to 94 K/ps, with its pressure corrected to DFT's, to 45% of their starting temperature, and then to 300 K in a few ps. VASP, in r²SCAN+rVV10 without spin, then relaxed each glass's atoms and volume at 0 K. Springs kept the hot anions from pairing. So fast a quench leaves more disorder than a real glass has, and the composition may really crystallise or unmix.", "cell": "Number 5 of 6. One cell's values scatter about the glass's.", "atoms_in_the_cell": {"B": 18, "O": 58, "Si": 7, "Zn": 17}, "structure": {"method": "A learned potential's quench, last relaxed in r²SCAN+rVV10 by our DFT code.", "cubic_cell_side_angstrom": 10.523, "positions_angstrom": {"B": [[0.57, 4.73, 5.83], [1.64, 7.07, 9.37], [1.79, 2.33, 5.55], [7.94, 0.64, 4.51], [6.92, 3.97, 7.0], [0.28, 1.55, 1.43], [5.16, 7.3, 2.92], [7.48, 6.39, 3.28], [10.51, 8.73, 10.16], [6.72, 6.02, 5.65], [8.61, 0.53, 1.04], [2.6, 4.13, 6.99], [3.88, 8.12, 8.61], [9.15, 4.81, 2.13], [2.48, 9.95, 2.98], [8.62, 3.89, 0.02], [1.36, 1.95, 9.7], [5.12, 2.81, 2.97]], "O": [[7.57, 6.69, 4.72], [0.01, 7.68, 5.13], [4.65, 1.04, 6.92], [1.98, 4.33, 2.45], [8.27, 7.5, 2.68], [2.3, 2.79, 6.75], [5.7, 6.56, 6.24], [8.39, 1.95, 4.59], [4.9, 5.04, 10.21], [6.41, 10.31, 8.57], [0.56, 6.63, 8.49], [3.86, 0.37, 9.2], [1.82, 5.07, 6.34], [5.17, 8.28, 3.87], [7.97, 1.29, 0.12], [5.66, 2.58, 9.49], [2.41, 2.81, 9.81], [9.8, 8.02, 0.56], [1.3, 1.77, 2.33], [0.49, 9.67, 7.02], [5.29, 3.14, 4.3], [0.35, 4.86, 4.48], [0.39, 1.82, 0.13], [2.05, 6.22, 10.43], [1.3, 8.41, 9.94], [2.76, 7.4, 8.37], [3.92, 2.63, 2.3], [1.23, 1.1, 8.63], [1.35, 9.45, 3.77], [9.26, 1.05, 7.69], [9.93, 9.77, 9.48], [7.11, 7.68, 0.28], [9.68, 0.88, 1.84], [6.58, 4.67, 8.12], [4.26, 7.25, 1.89], [4.48, 8.23, 9.83], [6.14, 6.32, 2.81], [2.38, 9.51, 1.67], [10.21, 5.66, 2.15], [2.55, 7.83, 5.52], [10.13, 4.24, 6.64], [8.85, 10.13, 4.67], [9.22, 3.75, 1.28], [1.69, 6.86, 3.17], [8.08, 5.04, 2.98], [0.61, 1.69, 5.51], [3.45, 0.09, 3.56], [7.32, 4.34, 0.09], [7.13, 4.68, 5.82], [7.13, 2.62, 6.97], [2.49, 2.72, 4.46], [6.27, 2.65, 2.26], [5.36, 10.41, 1.17], [6.59, 0.4, 4.4], [3.54, 4.34, 7.92], [4.39, 8.89, 7.53], [8.06, 9.81, 1.37], [9.27, 3.73, 9.38]], "Si": [[6.09, 4.15, 9.58], [4.88, 10.42, 8.03], [0.96, 5.39, 3.08], [8.32, 8.21, 1.22], [1.42, 7.93, 4.4], [10.5, 0.14, 8.2], [2.42, 2.81, 2.86]], "Zn": [[6.05, 1.65, 0.67], [7.31, 3.41, 3.85], [10.2, 5.0, 8.47], [3.61, 10.11, 0.37], [9.36, 2.43, 6.28], [0.2, 10.4, 5.18], [5.28, 10.14, 3.13], [8.74, 8.24, 4.58], [3.79, 2.29, 8.42], [4.47, 7.85, 5.67], [6.27, 9.38, 10.28], [5.41, 6.7, 0.42], [7.58, 1.42, 8.63], [5.72, 1.77, 5.58], [3.01, 4.69, 9.82], [1.19, 7.84, 7.04], [2.45, 7.55, 1.28]]}}, "density": {"method": "The volume that VASP's r²SCAN+rVV10 gave after the learned potential's quench.", "known_error": "It was 4% from the measured density (root mean square) in 45 oxide glasses and dense films.", "g_per_cm3": 3.46}, "thermal_conductivity": {"method": "Calculated by the harmonic theory of Allen and Feldman, in r²SCAN+rVV10 without spin, by our plane-wave PAW DFT code. That relaxed the cell's atoms again at its volume, to 0.003 eV/Å, and found its force constants by perturbation theory, at 500 eV and Γ. They were interpolated to 4×4×4 wavevectors, with the long-ranged forces of the Born charges. A mode's diffusivity sums its couplings to the others by the heat flux, and we gave that sum's delta function a Gaussian's standard deviation of 1.5 meV, which is four spacings of the lower half of the modes. The modes have Bose–Einstein statistics, and the structure is frozen at every temperature. Anharmonicity, the long free paths of sound waves, any electrons' heat and a film's interfaces are left out.", "known_error": "It usually reads low, and it failed its check on films. For about 55 bulk oxide glasses at room temperature, it gave a median 0.8 of the measured value, and 0.65 to 1.1 for eight in ten. About a quarter of those were measured as diffusivities, which we multiplied by our own heat capacities. For 19 oxide and nitride films the median was 0.8 too, but that range was 0.5 to 1.6, and it predicted the changes between one laboratory's films no better than assuming none. In–Zn and In–Ga–Zn oxides read 0.45 to 0.75, and no oxide of Hf or Zr could be checked. Other temperatures are nearly unchecked, and the cold values can be much lower still, as Si₃N₄'s was at 100 K.", "at_300_k_w_per_m_k": 0.615, "along_x_y_and_z_at_300_k_w_per_m_k": [0.572, 0.642, 0.629], "by_temperature_w_per_m_k": {"100 K": 0.366, "150 K": 0.467, "200 K": 0.533, "250 K": 0.579, "300 K": 0.615, "400 K": 0.665, "500 K": 0.7, "600 K": 0.724}}, "dielectric_response": {"method": "Perturbation theory in r²SCAN+rVV10 by our DFT code, on a shifted 2×2×2 mesh, with the ions' part from the harmonic modes at Γ. One soft mode can dominate that part in a cell.", "known_error": "These weren't themselves checked against measurements. In 356 oxide cells both constants were a median 2% above those of a method in VASP, whose static constant erred by about 25% against measured oxides. That one was 1.6 to 1.8 times too high for five of nine films with much La or Zr, and only 0.4 to 0.6 of the four highest measured constants, those of Nb₂O₅, SrTa₂O₆, LaLuO₃ and a bismuth borate.", "electronic_dielectric_constant": 2.76, "static_dielectric_constant": 6.68, "mean_born_charges_e": {"B": 2.23, "O": -1.7, "Si": 3.24, "Zn": 2.1}}, "run_times": ["r²SCAN+rVV10 relaxation, perturbation theory with a field and Allen–Feldman sums in our DFT code (100 atoms): 415 s on 16 vCPUs (AMD EPYC)."]}